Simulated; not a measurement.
{"formula": "CH2O2", "space_group": "Pna2_1", "property": "electric field gradients and quadrupole couplings", "method": {"name": "r²SCAN+rVV10", "program": "dft", "known_error": "In our tests on 74 crystals, 83 quadrupole couplings of various elements lay typically 10% from the measured ones, and within 25% four times in five, though small ones can be far off."}, "notes": ["The gradients are for atoms at rest. Vzz is the tensor's principal value of largest size. A coupling is the size of eQVzz/h, for the isotope's tabulated quadrupole moment Q (Stone, IAEA, INDC(NDS)-0833, 2021). A site's number counts its element's sites in the structure's order.", "Our tests had no ²H. Where water or a CH₃, NH₃ or NH₄ group turns, a measured coupling is an average, and can be far smaller.", "The remaining notes are on the crystal's structure and ground state.", "In a crystal of molecules, the gap in r²SCAN+rVV10 was typically 35 to 45% narrower than by G₀W₀ in our tests."], "values": {"sites": {"C": {"Vzz_1e21_V_per_m2": 4.5, "asymmetry": 0.79}, "H1": {"Vzz_1e21_V_per_m2": 2.55, "asymmetry": 0.04, "isotope": "2H", "quadrupole_coupling_size_MHz": 0.176, "highest_NQR_line_MHz": 0.134}, "H2": {"Vzz_1e21_V_per_m2": 1.97, "asymmetry": 0.14, "isotope": "2H", "quadrupole_coupling_size_MHz": 0.136, "highest_NQR_line_MHz": 0.107}, "O1": {"Vzz_1e21_V_per_m2": 11.4, "asymmetry": 0.04, "Vzz_axis": "at 47° to the line to its nearest atom, an H", "isotope": "17O", "quadrupole_coupling_size_MHz": 7.06, "highest_NQR_line_MHz": 2.12}, "O2": {"Vzz_1e21_V_per_m2": -12.9, "asymmetry": 0.27, "Vzz_axis": "at 86° to its shortest bond (to C)", "isotope": "17O", "quadrupole_coupling_size_MHz": 7.97, "highest_NQR_line_MHz": 2.36}}}, "structure": {"cell": {"a": 10.073, "b": 3.391, "c": 5.298}, "sites": [["C", "4a", 0.1583, 0.2028, 0], ["H", "4a", 0.1046, 0.0887, 0.1639], ["H", "4a", 0.14, 0.4794, 0.6883], ["O", "4a", 0.0829, 0.3769, 0.8346], ["O", "4a", 0.221, 0.6671, 0.4745]], "relaxed_in": "r²SCAN+rVV10", "starting_structure": "a calculated one from the Materials Project"}, "ground_state": {"method": "r²SCAN+rVV10", "program": "dft", "energy_above_hull_meV_per_atom": 119, "magnetic_order": "none"}, "notes_on_the_results": {"notes": ["By Löwdin's projections, O1's p orbital along the axis of Vzz holds 1.37 electrons, and the two across it 1.72 each on average; O2's p orbital along the axis of Vzz holds 1.80 electrons, and the two across it 1.49 each on average. These counts move charge from anions to cations, so they compare only between sites with like neighbours, and to about 0.03 electron. In our tests such counts followed large changes of a gradient, but not always those of about 10%."]}, "run_times": {"this_property": ["r²SCAN+rVV10 single point with electric field gradients (20 atoms, 216 k-points): 9 s on 16 vCPUs (Intel Xeon).", "r²SCAN+rVV10 single point (20 atoms, 216 k-points): 13 s on 16 vCPUs (Intel Xeon).", "Together these used 5.9 vCPU-minutes."]}}